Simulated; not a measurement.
{"formula": "BaAgSF", "space_group": "P4/nmm", "property": "point defect", "of": {"defect": "Cl on S's site"}, "method": {"name": "DD-RSH-CAM supercell at one k-point, with the atoms held where r²SCAN left them after a search in PBEsol, and corrected for its size", "program": "VASP 6.6.1, with our DFT code for the band gap and the permittivities, and pydefect 0.10.1 for the correction", "known_error": "Seventeen donors' levels were 0.19 eV from measured ones on average, but the six deeper than 0.1 eV were 0.4 off and the worst 1.7."}, "notes": ["Charges from +1 to −1 were calculated, in a supercell of 48 atoms whose images lie 9.5 Å apart. There, at one mean-value k-point, away from Γ, VASP relaxed ten defect structures with PBEsol, and then, with r²SCAN, the best at each charge that the defect held. A relaxation stops, often at its first step in the second functional, once it is predicted to gain under 4 meV more in the first or 8 meV in the second, and that gain is counted. One that runs out of steps may have up to 50 meV left. The size correction (after Kumagai and Oba) uses a static permittivity of 12.3 to 17.7 by axis.", "Only the nearest neighbours are listed, so longer bonds may be left out.", "In our tests on seven alkali halides, DD-RSH-CAM's gap was within 0.45 eV of the measured one in five, and 0.8 and 1.3 eV too wide in the two fluorides. So this gap may be too wide, and levels may lie nearer one edge or both than is given.", "The remaining notes are on the crystal's structure and ground state.", "r²SCAN puts Cu's and Ag's filled d levels too high, so such a compound's gap is typically 0.6 to 1.1 eV too narrow, and can close."], "caution": "Some of these results are doubtful; see the notes after them.", "values": {"host_band_gap_eV": 3.36, "stable_charges": null, "transition_levels": [{"charges": "+1/-1", "above_valence_band_eV": null, "below_conduction_band_eV": null}]}, "structure": {"origin_choice": 2, "cell": {"a": 4.245, "c": 9.37}, "sites": [["Ag", "2a", 0.75, 0.25, 0], ["Ba", "2c", 0.25, 0.25, 0.3339], ["S", "2c", 0.25, 0.25, 0.8239], ["F", "2b", 0.75, 0.25, 0.5]], "relaxed_in": "r²SCAN", "starting_structure": "a calculated one from the Materials Project"}, "ground_state": {"method": "r²SCAN", "program": "our DFT code", "energy_above_hull_meV_per_atom": 0, "magnetic_order": "none"}, "notes_on_the_results": {"notes": ["VASP then ran DD-RSH-CAM on two of the defect's structures and on the perfect cell, with the atoms held. Those are the states that were stable in r²SCAN or might become so, and the hybrid hasn't tested any other charge. The valence-band top is the perfect cell's highest level, moved by r²SCAN's step from its k-point to the true top, and the gap of 3.4 eV is DD-RSH-CAM's by our DFT code. DD-RSH-CAM's share of exact exchange falls from 100% at short range to 21% at long range, which is the inverse of the crystal's electronic permittivity, and is half way between at 0.4 Å.", "As the Fermi level rises through the gap, the defect's charge seems to go from +1 to −1. (+1/−1) isn't settled: at a charge of 0, the search for a trapped electron found only one that has at most a quarter of its orbital on any one atom, and whose depth this method can't give. Whatever that state's energy, the charges +1 and −1 cross 2.71 eV above the valence-band top and 0.65 eV below the conduction-band bottom, so the donor level is at least that deep. The charge of −1 may not be stable at all, since the state at a charge of 0 may lie lower.", "Counting from the valence-band top, the study from r²SCAN's energies, in HSE06's gap of 2.5 eV, has (+1/−1) unsettled at 2.06 eV.", "At a charge of +1, it has 4 Ag at 3.04 to 3.08 Å, 4 Ba at 3.31 Å and 4 F at 3.57 Å, where S had 4 Ag at 2.69 Å, 4 Ba at 3.35 Å and 4 F at 3.70 Å. At a charge of −1, it has 4 F at 2.98 Å, 5 Ba at 3.07 to 3.37 Å and 4 Ag at 3.38 to 3.43 Å, where S had 4 Ag at 2.69 Å and 4 Ba at 3.35 Å, and lies 1.1 Å off the site."]}, "run_times": {"this_property": ["Our DFT code, r²SCAN DFPT permittivity and Born charges with their ground state (8 atoms, 100 k-points, further k-points of its own for the field's response): 61 s on 4 vCPUs (AMD EPYC).", "Our DFT code, RPA@r²SCAN dielectric matrix at one q-point with its ground state (8 atoms, 4 k-points, 704 empty bands, 150 eV screening cutoff): 6 s on 16 vCPUs (AMD EPYC).", "Our DFT code, DD-RSH-CAM single point (8 atoms, 64 k-points): 15 s on 16 vCPUs (AMD EPYC).", "Our DFT code, r²SCAN single point (8 atoms, 64 k-points): 4 s on 4 vCPUs (Intel Xeon 6975P-C).", "Our DFT code, HSE06 single point (8 atoms, 64 k-points): 10 s on 16 vCPUs (AMD EPYC).", "Our DFT code, r²SCAN single point with band energies (8 atoms, 147 k-points, bands at 4 k-points): 12 s on 4 vCPUs (Intel Xeon Platinum 8259CL).", "Our DFT code, r²SCAN DFPT Γ-point phonons, permittivity and Born charges with their ground state (8 atoms, 100 k-points, further k-points of its own for the field's response): 27 s on 16 vCPUs (AMD EPYC).", "pydefect, finite-size charge corrections, 17 runs: 2 to 4 s each on 4 vCPUs, summing to 41 s.", "Its runs, timed or not, include those on the perfect crystal, and the semilocal search for the defect's structures."]}}